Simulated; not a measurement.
{"formula": "C6H7NO2S", "space_group": "Pc", "property": "point defect", "of": {"defect": "H vacancy", "site": ["H", "2a", 0.9294, 0.1362, 0.5303]}, "method": {"name": "r²SCAN+rVV10 supercell at one k-point, searched from several starting structures in PBEsol, corrected for its size, and set against HSE06's band edges", "program": "VASP 6.6.1, with our DFT code for the band edges and the permittivity, and pydefect 0.10.1 for the correction"}, "notes": ["The remaining notes are on the crystal's structure and ground state.", "In a crystal of molecules, the gap in r²SCAN+rVV10 was typically 35 to 45% narrower than by G₀W₀ in our tests."], "caution": "Some of these results are doubtful; see the notes after them.", "structure": {"cell": {"a": 8.065, "b": 4.902, "c": 8.644, "beta": 108.08}, "sites": [["C", "2a", 0, 0.0329, 0], ["C", "2a", 0.0053, 0.4161, 0.8229], ["C", "2a", 0.1729, 0.0831, 0.0884], ["C", "2a", 0.1783, 0.4634, 0.9124], ["C", "2a", 0.2614, 0.2991, 0.0449], ["C", "2a", 0.918, 0.2006, 0.8684], ["H", "2a", 0.2486, 0.3701, 0.379], ["H", "2a", 0.2391, 0.0484, 0.6898], ["H", "2a", 0.3959, 0.3391, 0.1143], ["H", "2a", 0.5999, 0.4838, 0.8774], ["H", "2a", 0.5978, 0.1863, 0.974], ["H", "2a", 0.9294, 0.1362, 0.5303], ["H", "2a", 0.9385, 0.4559, 0.2203], ["O", "2a", 0.6532, 0.275, 0.607], ["O", "2a", 0.6674, 0.152, 0.2632], ["N", "2a", 0.5797, 0.2784, 0.8643], ["S", "2a", 0.6962, 0.1388, 0.7622]], "relaxed_in": "r²SCAN+rVV10", "starting_structure": "a measured one from the Crystallography Open Database"}, "values": {"host_band_gap_eV": 4.92, "stable_charges": [1, 0, -1], "transition_levels": [{"charges": "+1/0", "above_valence_band_eV": 0.09, "below_conduction_band_eV": 4.83}, {"charges": "0/-1", "above_valence_band_eV": 3.59, "below_conduction_band_eV": 1.33}], "formation_energy_with_fermi_level_at_valence_band_top_eV": {"+1": 2.15, "0": 2.25, "-1": 5.84}, "formation_energy_with_fermi_level_in_mid_gap_eV": 2.25, "growth_for_these_energies": {"chemical_potentials_from_elements_at_0_K_eV": {"H": -0.39}, "in_equilibrium_with": ["the phases into which the crystal would decompose, in its place", "elemental C", "solid H₂O from the Materials Project", "solid (NH₄)₂S₅ from the Materials Project", "solid (NH₄)₂S from OQMD", "solid (NH₄)₂CO₃·H₂O from OQMD"]}, "unpaired_electrons": {"+1": 0, "0": 1, "-1": 0}, "capture_of_a_carrier": {"charge_before": -1, "captures": "hole", "zero_phonon_line_eV": 3.59, "relaxation_energy_eV": 0.83, "mean_phonon_energy_meV": 100, "huang_rhys_factor": null, "classical_barrier_to_nonradiative_capture_eV": 2.3, "emission_peak_if_radiative_eV": 2.76, "emission_width_at_300_K_eV": 0.69}}, "ground_state": {"method": "r²SCAN+rVV10", "program": "our DFT code", "energy_above_hull_meV_per_atom": 222, "magnetic_order": "none"}, "notes_on_the_results": {"notes": ["Charges from +3 to −1 were calculated, in a supercell of 68 atoms whose images lie 9.4 Å apart. There, at one mean-value k-point, away from Γ, VASP relaxed ten defect structures with PBEsol, and then, with r²SCAN+rVV10, the best at each charge that the defect held. A relaxation stops, often at its first step in the second functional, once it is predicted to gain under 4 meV more in the first or 8 meV in the second, and that gain is counted. One that runs out of steps may have up to 50 meV left. The size correction (after Kumagai and Oba) uses a static permittivity of 3.2 to 4.6 by axis. Of two sites it is on the one that is lowest at a charge of +1, by 0.57 eV in PBEsol. Its other charges were started only there, and on another site its levels may differ. Of the seven sites that H has, only three were calculated.", "Aligned by the mean electrostatic potential, HSE06's valence-band top lies 0.37 eV below r²SCAN+rVV10's, and its conduction-band bottom 0.38 eV above r²SCAN+rVV10's, whose gap is 4.18 eV with the supercell's settings. Unless it is said below, a deep level stays put while those edges move, so its depth changes by that edge's shift.", "At a charge of +1, its nearest C (at first 1.08 Å away) moves about 0.3 Å outwards. At a charge of 0, with one unpaired electron and 71% of the atoms' spin on one C, its nearest C (at first 1.08 Å away) moves about 0.05 Å outwards. At a charge of −1, its nearest C (at first 1.08 Å away) moves by under 0.05 Å on average.", "By these energies the crystal can't form from H₂, N₂ and O₂ at 1000 K and 1 bar (−0.71 eV for H, −1.03 eV for N and −1.10 eV for O), so, of the growths that its competing phases allow, the one that needs the least of those gases is taken, whether or not it is the best. These energies put the crystal 222 meV per atom above its competing phases of other formulas, so it is taken as level with them, which narrows the chemical potentials' range or fixes them.", "At a charge of −1 the defect can capture a hole from the valence-band top, which frees 3.59 eV. The atoms then move, by 5.0 amu^½ Å in mass-weighted distance, and give 0.83 eV to phonons, so the emission peaks at 2.76 eV. Of that relaxation, 0.23 eV is the correction for the cell's size, mostly for the ions' polarisation beyond it. The motion and its forces are only those within the cell. By the forces that set off that motion, the phonons' mean energy is 100 meV, and so the Huang–Rhys factor is 8.3. That makes the band 0.68 eV wide at half its height in the cold, and 0.69 eV at 300 K. The two states' parabolas cross 2.3 eV up, which is the classical barrier to capture without light. Any error in HSE06's gap passes into these energies. Stiff modes rule the phonons' mean energy, and far softer ones the atoms' motion, so that Huang–Rhys factor can't be trusted. The hole is taken from its band's edge, though by this method it first traps itself in this crystal, by 0.33 eV, which would lower the zero-phonon line by as much. In our tests in GaN, this method's emission peaks were 0.15 to 0.9 eV too low.", "It didn't settle on every site, so a lower one may have been missed.", "No growth is in equilibrium with so unstable a crystal. Its own atoms' chemical potentials are on average 0.22 eV higher than those that are used, and one element's may be many times that, which would shift the formation energies, but not the levels.", "The level (+1/0) lies inside r²SCAN's own valence band, and would leave the gap if it moved with that edge to HSE06's. The level (+1/0) lies so near the valence-band top that the charge +1 may not be stable. By this method, the last hole at a charge of +1 is bound hardly more deeply, if at all, than one that traps itself in the perfect crystal, which gains 0.33 eV with its self-interaction avoided. So it may belong or pass to the host, and that charge may not be stable. HSE06 often makes so wide a gap too narrow, by a few tenths of an eV or, in the widest, by over 2 eV, so levels may lie further from one edge or both than is given, and one just inside the true gap may be missed. The edges' error also passes into the formation energies of charged states, and of those with a shallow or localised carrier.", "The remaining notes are on the crystal's structure and ground state.", "The crystal's relaxation moved far from the starting structure.", "Its volume ends 8% smaller and its cell's b ends 11% shorter than in the measured structure from which it began. The calculation leaves out thermal and zero-point expansion.", "Another structure of this formula, a measured one (COD 2018597) in space group P2_1/c, made of separate C₆H₇O₂NS molecules whose atoms are bonded differently, lies 58 meV per atom below the crystal."], "on_the_method": {"known_error": "This sort of defect wasn't checked systematically, but donors' levels deeper than 0.1 eV were 0.4 eV from measured ones on average, and anion vacancies' 0.6 eV; formation energies were 0.5 eV off for Schottky and Frenkel pairs, nearly all in halides, and a like calculation of neutral oxygen vacancies was 0.8 eV off."}}, "run_times": {"this_property": ["Our DFT code, r²SCAN single point (34 atoms, 32 k-points): 18 s on 4 vCPUs (Intel Xeon).", "Our DFT code, r²SCAN single point (34 atoms, 120 k-points): 14 s on 16 vCPUs (Intel Xeon).", "Our DFT code, r²SCAN single point with band energies, 4 runs (34 atoms): from 10 s (54 k-points, bands at 4 k-points) to 28 s (32 k-points, bands at 90 k-points) on 16 vCPUs (Intel Xeon), summing to 68 s.", "Our DFT code, HSE06 single point with band energies (34 atoms, 16 k-points, bands at 3 k-points): 93 s on 16 vCPUs (Intel Xeon).", "Our DFT code, r²SCAN DFPT Γ-point phonons, permittivity and Born charges with their ground state (34 atoms, 32 k-points, further k-points of its own for the field's response): 2.0 min on 16 vCPUs (Intel Xeon).", "pydefect, finite-size charge corrections, 9 runs: 2 to 3 s each on 4 vCPUs (Intel Xeon), summing to 19 s.", "Its runs, timed or not, include those on the perfect crystal, and any on an element, but not those behind its hull of competing phases."]}}